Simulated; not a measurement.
{"formula": "Rb3KCe2Se6", "space_group": "C2/m", "property": "spin–orbit splittings at the band edges", "method": {"name": "r²SCAN with spin–orbit coupling", "program": "dft", "known_error": "In our tests on 11 semiconductors with no atom heavier than tellurium, r²SCAN's split-off energies were typically 5% under the measured ones (in Carrier and Wei, arXiv:cond-mat/0403409), while its gaps are usually too narrow, and its spin splittings have had only one test against measurement (Sakano et al., arXiv:1205.3005)."}, "notes": ["The bands, and so the gap, were made self-consistent with spin–orbit coupling, with no atom moved.", "The crystal has an inversion, which with time reversal keeps every level twofold, so no band's spins are split.", "Coordinates of k are in the reciprocal axes of the conventional cell.", "The remaining notes are on the crystal's structure and ground state.", "r²SCAN leaves the 4f electron of trivalent Ce at the Fermi level, which can make an insulator a metal. A partly filled 4f shell has several states in r²SCAN, and a calculation can end in one that is up to 0.1 eV per atom above the lowest."], "caution": "The crystal's structure or ground state is in some doubt; see the notes after the results.", "values": {"r²SCAN_gap_without_the_coupling_eV": 0.85, "r²SCAN_gap_with_the_coupling_eV": 0.68, "valence_top_at": "near k = (0.33, 0, 0)", "conduction_bottom_at": "near k = (0.08, 0.47, −0.5)", "valence_spin_splitting_meV": 0, "valence_spin_splitting_coefficient_α_eV_Å": 0, "conduction_spin_splitting_meV": 0, "conduction_spin_splitting_coefficient_α_eV_Å": 0}, "structure": {"cell": {"a": 20.059, "b": 4.367, "c": 9.419, "beta": 106.6}, "sites": [["Rb", "2a", 0, 0, 0], ["Rb", "4i", 0.3455, 0, 0.6679], ["K", "2c", 0, 0, 0.5], ["Ce", "4i", 0.3329, 0, 0.1691], ["Se", "4i", 0.1729, 0, 0.635], ["Se", "4i", 0.1797, 0, 0.0496], ["Se", "4i", 0.4729, 0, 0.2401]], "relaxed_in": "r²SCAN+rVV10", "starting_structure": "a calculated one from the Alexandria database"}, "ground_state": {"method": "r²SCAN+rVV10", "program": "dft", "energy_above_hull_meV_per_atom": 22, "magnetic_order": "none"}, "notes_on_the_results": {"notes": ["Without the coupling, neither edge is a threefold level that lies clear of the other bands, so no split-off energy is given.", "The remaining notes are on the crystal's structure and ground state.", "At its size, the gap in r²SCAN+rVV10 is typically 20 to 40% too narrow, by our tests, and can be under half the real one.", "Its Ce comes out tetravalent, with no moment, which is doubtful in a compound without N, O, F or Cl: in our tests Ce was trivalent in all 30 such compounds that had a gap and a measured structure, though most of their formulas ask for that. So the real crystal, if it exists, may have moments on Ce, and then a narrower gap or none, whatever the method's usual error."]}, "run_times": {"this_property": ["r²SCAN single point, 2 runs (12 atoms): 15 s (24 k-points) and 38 s (108 k-points) on 4 vCPUs (Intel Xeon).", "r²SCAN single point with band energies (12 atoms, 64 k-points, bands at 87 k-points): 25 s on 16 vCPUs (Intel Xeon).", "r²SCAN single point with band energies (12 atoms, 64 k-points, bands at 13 k-points): 51 s on 4 vCPUs (Intel Xeon).", "r²SCAN+SOC single point with band energies (12 atoms, 36 k-points, with a search for the band edges over many further k-points): 27 s on 16 vCPUs (Intel Xeon).", "Together these used 21 vCPU-minutes."]}}